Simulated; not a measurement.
{"formula": "Bi2S3", "space_group": "Pnma", "property": "how the gap and the moments change with volume and pressure", "method": {"name": "a calculation under pressure, starting from the crystal as relaxed in r²SCAN", "program": "VASP 6.6.1", "run_in": "r²SCAN", "as_run": ["VASP calculated the response to pressure, in r²SCAN."], "in_general": "The crystal is held at 2% less and more volume, or 1% if its gap is narrow, with its shape and atoms relaxed, in the ground state's own method and magnetic order. The gap is that method's own, and not a hybrid's. No slope counts where the two sides differ widely, as when another band edge or spin state takes over. Our DFT code or VASP gives each cell's forces, stress, moments and levels. Our DFT code relaxes the atoms, and our own scripts do so for VASP, whose stress they correct for its cutoff. They also choose the cells and take differences."}, "notes": ["These calculations were built for searches that have targets. A number that is said to meet or count for no target, or not to be judged, is one that we don't rely on."], "caution": "Some of these results are doubtful; see the notes after them.", "values": {"gap's_slope_with_the_logarithm_of_the_volume_in_eV": null, "gap's_slope_with_pressure_in_meV_per_GPa": null, "least_direct_gap's_slope_with_the_logarithm_of_the_volume_in_eV": null, "growth_of_the_moments_for_1%_more_volume_in_%": null, "bulk_modulus_under_hydrostatic_pressure_in_GPa": null}, "structure": {"cell": {"a": 11.647, "b": 4.001, "c": 11.178}, "sites": [["Bi", "4c", 0.0191, 0.25, 0.1736], ["Bi", "4c", 0.3441, 0.25, 0.9672], ["S", "4c", 0.0475, 0.25, 0.6282], ["S", "4c", 0.2102, 0.25, 0.309], ["S", "4c", 0.3787, 0.25, 0.5565]], "relaxed_in": "r²SCAN", "starting_structure": "a measured one from the Crystallography Open Database"}, "notes_on_the_results": {"notes": ["VASP calculated the response to pressure, in r²SCAN.", "Under pressure: with 2% less and more volume (steps of 0.02 in ln V), and the shape and atoms relaxed, the pressure changes by +0.53 and −0.45 GPa, which is a bulk modulus of 24.4 GPa. Each 1% of volume changes a by 0.69%, b by 0.10% and c by 0.21%. Since layers, chains and molecules are too easily squeezed without dispersion forces, that modulus can't be trusted, and nor can a slope per GPa, so neither counts for a target.", "The r²SCAN gap changes by −20 meV when squeezed and by +11 meV when stretched. Those make no single slope. The squeezed side alone gives a dE/d ln V of 1.00 eV and the stretched side 0.55, and neither counts for a target.", "The least direct gap changes by −12 meV when squeezed and by +3 meV when stretched. Those make no single slope. The squeezed side alone gives a dE/d ln V of 0.62 eV and the stretched side 0.14, and neither counts for a target."]}, "run_times": {"this_calculation": ["The learned potential PET-OMat, finite-difference Hessian to precondition DFT's relaxation, 6 runs (20 atoms): 10 to 11 s each on 4 vCPUs (AMD EPYC), summing to 62 s.", "VASP, r²SCAN relaxation in a fixed cell, 6 runs (20 atoms, 84 k-points): from 10 min (2 steps) to 18 min (3 steps) on 16 vCPUs, summing to 75 min.", "VASP, r²SCAN single point with band energies, 3 runs (20 atoms, 20 k-points, bands at 28 k-points): 4.0 to 6.9 min each on 16 vCPUs, summing to 16 min.", "Together these used 24 vCPU-hours."]}}